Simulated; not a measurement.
{"material": "amorphous Si₇₄Ca₂₆ oxide", "family": "silicate glasses and oxynitrides", "design": {"base": "Si", "second": "Ca", "second_percent": 26, "third": null, "third_percent": 0, "fourth": null, "fourth_percent": 0, "nitrogen": 0}, "nominal_atomic_percent": {"Ca": 9.49, "O": 63.5, "Si": 27.01}, "method": "One cell of this glass, which learned potentials quenched from the melt and DFT then relaxed. One cell's values scatter about the glass's. Springs kept the hot anions from pairing. So fast a quench leaves more disorder than a real glass has, and the composition may really crystallise or unmix. VASP then calculated the cells in r²SCAN+rVV10 at one k-point, without spin. A cell counts as relaxed if no force is over 0.15 eV/Å. A learned potential proposes how the ions follow a strain or a field, and directions in which it slides are pinned. That can leave one cell's modulus a fifth too high. The moduli are Voigt's averages, an upper bound. Neighbours are counted within 1.32 times the cation's usual distance to its three nearest anions, and their means are over the cations. The mean bond length averages each kind of bond's median. The formation energy is from the elements' crystals and molecules, whose runs had their own cutoff and k-meshes, with no correction. The electrons' responses are plain r²SCAN's. The spectrum is of independent electrons on a finer mesh, with the empty bands raised by HSE06's shift. Tauc's line is fitted where α is 30,000 to 200,000 per cm, and no gap is given where it ends well below the cells' lowest transitions. The index is at 633 nm, from ε∞ in a finite field, with that spectrum's dispersion.", "check_against_measurements": {"summary": "Against measurements on dense films and bulk glasses of oxides and oxynitrides, this method's mean error, and its root-mean-square error in a change, were: density 1% low and 5% (45 cases); Young's modulus 18% low and 21% (29 cases); index 1% high and 3% (34 cases); dielectric constant κ 3% low and 37% (76 cases); Tauc gap 13% low and 23% (31 cases, and 1 with no value). Over amorphous materials of all sorts, they were 1% high and 2% for 50 bond lengths, and 1% high and 13% for 53 coordination numbers. No formation energy or thermal conductivity was compared.", "properties": {"density": {"bar": "met", "least_change_taken_as_resolved": "12%"}, "Young's modulus": {"bar": "missed, with an error in a change of 21% (23% among films), against a bar of 11% and 64% for predicting no change", "least_change_taken_as_resolved": "26%"}, "refractive index": {"bar": "missed, with an error in a change of 4.1% among films, against a bar of 3.5% and 19% for predicting no change", "least_change_taken_as_resolved": "7%"}, "dielectric constant κ": {"bar": "missed, with an error in a change of 37% (45% among films), against a bar of 15% and 90% for predicting no change", "least_change_taken_as_resolved": "45%"}, "Tauc gap": {"bar": "missed, with an error in a change of 23%, against a bar of 9% and 39% for predicting no change", "least_change_taken_as_resolved": "26%"}, "mean bond length": {"bar": "missed, with an error in a change of 2.7% among films, against a bar of 2% and 22% for predicting no change", "least_change_taken_as_resolved": "4%"}, "mean coordination number": {"bar": "missed, with an error in a change of 13% (15% among films), against a bar of 10% and 69% for predicting no change", "least_change_taken_as_resolved": "17%"}}}, "atoms_in_the_cell": {"Ca": 10, "O": 64, "Si": 27}, "density_g_per_cm3": 2.498, "youngs_modulus_gpa": 70.594, "mean_coordination": 4.459, "mean_bond_length_angstrom": 1.883, "formation_energy_ev_per_atom": -3.066, "static_dielectric_constant": 5.772, "refractive_index": 1.55, "tauc_gap_ev": 6.402, "bulk_modulus_gpa": 42.358, "shear_modulus_gpa": 28.879, "electronic_dielectric_constant": 2.368, "hse06_gap_between_levels_at_gamma_ev": 5.277, "failures": [], "structure_from_the_learned_potential": {"cubic_cell_side_angstrom": 11.357, "positions_angstrom": {"Ca": [[6.135, 9.525, 10.922], [0.057, 5.851, 1.506], [11.234, 5.62, 4.897], [10.449, 0.423, 3.836], [7.011, 1.763, 2.147], [2.736, 0.979, 7.43], [2.105, 9.349, 6.232], [10.013, 2.24, 7.679], [11.001, 9.189, 0.68], [2.69, 6.196, 9.234]], "O": [[5.725, 7.08, 6.569], [3.308, 11.142, 5.568], [5.369, 2.462, 0.23], [3.294, 0.844, 0.685], [7.664, 10.789, 7.386], [9.2, 2.194, 2.839], [8.353, 9.043, 0.32], [8.375, 7.047, 6.429], [9.527, 3.358, 9.569], [5.022, 1.248, 4.1], [10.513, 3.763, 6.054], [3.445, 4.962, 7.63], [7.82, 6.69, 1.338], [1.624, 7.602, 4.777], [3.918, 3.22, 5.669], [3.444, 7.721, 2.972], [1.107, 3.348, 1.531], [5.535, 9.324, 7.877], [10.179, 9.952, 7.598], [0.935, 2.426, 10.42], [6.154, 6.329, 3.266], [0.803, 0.016, 0.199], [5.296, 0.601, 7.504], [10.279, 4.808, 3.215], [7.09, 8.889, 2.589], [0.507, 9.984, 4.501], [8.702, 9.52, 5.409], [6.167, 0.016, 9.934], [5.273, 6.996, 9.182], [6.951, 5.013, 5.394], [0.073, 7.962, 2.601], [8.488, 7.229, 3.885], [10.944, 0.49, 9.237], [3.586, 5.838, 4.987], [7.685, 7.05, 10.14], [1.437, 10.561, 7.911], [9.512, 10.289, 2.333], [7.084, 11.123, 1.347], [7.739, 4.252, 2.847], [7.732, 2.78, 0.08], [5.473, 3.713, 3.584], [2.293, 9.884, 1.709], [3.97, 1.486, 9.541], [0.658, 2.587, 4.192], [3.112, 2.817, 3.159], [10.041, 1.572, 0.123], [9.698, 4.053, 0.927], [3.308, 7.885, 7.683], [10.142, 7.124, 0.101], [10.59, 7.767, 5.181], [3.135, 3.417, 11.168], [0.921, 1.999, 6.846], [1.409, 0.924, 2.52], [7.118, 5.454, 8.047], [5.836, 10.465, 5.436], [4.549, 8.87, 0.846], [0.082, 9.262, 9.857], [6.317, 2.547, 9.11], [1.699, 5.609, 3.119], [6.23, 4.811, 10.444], [9.561, 0.639, 5.982], [1.612, 4.401, 5.819], [1.267, 5.156, 10.874], [4.343, 10.181, 3.26]], "Si": [[4.561, 11.064, 4.587], [0.325, 8.474, 4.077], [0.038, 10.291, 8.673], [7.342, 7.314, 2.746], [3.738, 9.11, 2.165], [6.61, 6.05, 9.462], [1.566, 2.525, 2.859], [4.346, 2.734, 4.185], [8.986, 7.954, 5.232], [1.538, 3.666, 11.315], [9.33, 3.008, 11.081], [6.113, 10.592, 7.024], [4.886, 7.821, 7.753], [8.071, 9.954, 1.754], [2.644, 6.625, 3.865], [0.582, 3.107, 5.779], [2.014, 0.049, 1.294], [6.597, 4.861, 3.81], [6.446, 3.213, 10.58], [3.882, 2.006, 11.098], [8.607, 7.403, 0.1], [11.347, 1.126, 10.663], [3.206, 4.682, 6.1], [9.305, 3.769, 2.548], [7.042, 6.127, 6.571], [9.094, 10.607, 6.589], [5.537, 1.105, 9.039]]}}, "structure_relaxed_by_dft": {"cubic_cell_side_angstrom": 11.321, "positions_angstrom": {"Ca": [[6.138, 9.578, 10.934], [0.06, 5.831, 1.493], [11.243, 5.596, 4.893], [10.437, 0.434, 3.833], [6.981, 1.796, 2.176], [2.748, 0.979, 7.422], [2.066, 9.33, 6.213], [9.939, 2.248, 7.647], [10.932, 9.158, 0.665], [2.665, 6.161, 9.188]], "O": [[5.713, 7.094, 6.54], [3.302, 11.096, 5.561], [5.354, 2.457, 0.251], [3.281, 0.826, 0.696], [7.654, 10.701, 7.371], [9.187, 2.199, 2.851], [8.339, 9.039, 0.347], [8.361, 7.008, 6.391], [9.506, 3.363, 9.539], [5.012, 1.214, 4.073], [10.488, 3.764, 6.055], [3.499, 4.93, 7.618], [7.743, 6.68, 1.314], [1.64, 7.572, 4.739], [3.916, 3.176, 5.651], [3.449, 7.655, 2.922], [1.083, 3.319, 1.513], [5.453, 9.319, 7.871], [10.192, 9.893, 7.522], [0.932, 2.404, 10.362], [6.1, 6.311, 3.266], [0.789, 0.008, 0.189], [5.313, 0.633, 7.465], [10.27, 4.81, 3.218], [7.045, 8.878, 2.591], [0.519, 9.955, 4.465], [8.682, 9.482, 5.359], [6.241, 0.061, 9.872], [5.202, 6.973, 9.14], [6.905, 4.982, 5.395], [0.103, 7.93, 2.555], [8.456, 7.195, 3.842], [10.866, 0.471, 9.197], [3.603, 5.793, 4.963], [7.616, 7.091, 10.095], [1.455, 10.542, 7.911], [9.491, 10.262, 2.363], [7.061, 11.119, 1.367], [7.73, 4.267, 2.851], [7.706, 2.793, 0.093], [5.474, 3.672, 3.562], [2.279, 9.834, 1.706], [3.98, 1.461, 9.523], [0.664, 2.589, 4.197], [3.109, 2.791, 3.132], [9.999, 1.57, 0.127], [9.68, 4.055, 0.931], [3.252, 7.834, 7.612], [10.084, 7.089, 0.096], [10.57, 7.736, 5.127], [3.119, 3.398, 11.139], [0.913, 1.971, 6.851], [1.384, 0.91, 2.521], [7.08, 5.452, 8.038], [5.828, 10.404, 5.423], [4.54, 8.844, 0.821], [0.073, 9.218, 9.825], [6.283, 2.603, 9.082], [1.701, 5.546, 3.121], [6.2, 4.838, 10.454], [9.516, 0.64, 5.959], [1.628, 4.378, 5.846], [1.249, 5.138, 10.826], [4.326, 10.117, 3.253]], "Si": [[4.554, 11.003, 4.574], [0.343, 8.442, 4.034], [0.042, 10.251, 8.64], [7.283, 7.296, 2.73], [3.726, 9.062, 2.144], [6.551, 6.061, 9.442], [1.552, 2.519, 2.85], [4.339, 2.7, 4.162], [8.964, 7.915, 5.187], [1.521, 3.645, 11.266], [9.299, 3.012, 11.051], [6.095, 10.555, 7.015], [4.834, 7.805, 7.718], [8.044, 9.944, 1.784], [2.659, 6.576, 3.841], [0.59, 3.091, 5.789], [1.99, 0.034, 1.292], [6.568, 4.847, 3.804], [6.418, 3.238, 10.569], [3.875, 1.99, 11.077], [8.551, 7.394, 0.093], [11.291, 1.115, 10.614], [3.23, 4.648, 6.091], [9.291, 3.774, 2.554], [7.012, 6.115, 6.557], [9.072, 10.554, 6.553], [5.553, 1.137, 9.003]]}}, "run_times": ["melt and quench on the learned potential PET-MAD-S 1.6 (with VASP's single points, to correct its pressure), 6 runs (99 to 101 atoms): 3,902 to 8,091 s each on 4 vCPUs (AMD EPYC, Intel Xeon).", "r²SCAN+rVV10 relaxation in VASP, 6 runs (99 to 101 atoms): 287 to 1,727 s each on 16 vCPUs (AMD EPYC, Intel Xeon).", "r²SCAN response to a field in VASP, 4 runs (99 to 101 atoms): 1,372 to 2,010 s each on 16 vCPUs (AMD EPYC).", "r²SCAN+rVV10 force constants in VASP, 4 runs (99 to 101 atoms): 505 to 826 s each on 16 vCPUs (AMD EPYC).", "r²SCAN+rVV10 elastic constants in VASP, 6 runs (99 to 101 atoms): 787 to 1,549 s each on 16 vCPUs (AMD EPYC, Intel Xeon).", "HSE06 levels in VASP, 4 runs (99 to 101 atoms): 225 to 303 s each on 16 vCPUs (AMD EPYC, Intel Xeon).", "r²SCAN optical spectrum in VASP, 4 runs (99 to 101 atoms): 447 to 1,911 s each on 16 vCPUs (AMD EPYC, Intel Xeon).", "r²SCAN response to a field in VASP (again, by damped steps, as the Born charges had missed their sum rule), 2 runs (99 to 101 atoms): 1,971 to 1,992 s each on 16 vCPUs (AMD EPYC)."]}